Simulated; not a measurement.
{"formula": "ZrVAs", "space_group": "I4/mmm", "property": "relaxed structure and formation energy", "method": {"name": "r²SCAN", "program": "dft", "known_error": "On magnetic metals in our tests, it missed measured formation enthalpies by 0.08 eV per atom and volumes by 2% on average. Its competing phases and elements may have used one too. Put on one zero, their energies agreed within 0.13 meV per atom in nine of ten, but about one magnetic run in fifty ended in another state."}, "notes": ["A learned potential took the relaxation's first steps, and DFT finished it. No distortion of lower symmetry was looked for, except any that an order of spins or orbitals brings, so the crystal may be unstable against one.", "The hull is built from a list of measured and predicted phases of these elements, in the same method. Most of those were relaxed by a learned potential and then loosely by DFT, which in a few left the potential's cell as it was.", "In our tests the cohesive energies of 22 transition metals missed by 0.4 eV per atom on average, and a compound carries its elements' errors in proportion.", "The states at the Fermi level are averaged over about 0.1 eV.", "The formation energy is relative to ω-Zr (lower in r²SCAN than its usual form), bcc V and black As (not its usual form)."], "caution": "Some of these results are doubtful; see the notes after them.", "values": {"formation_energy_eV_per_atom": -0.979, "energy_above_hull_meV_per_atom": 0, "cohesive_energy_eV_per_atom": 5.39, "band_gap_eV": 0.0, "states_at_fermi_level_per_eV_per_atom": 0.52, "unenhanced_sommerfeld_coefficient_mJ_per_K2_per_mol_of_atoms": 1.22, "density_g_per_cm3": 7.14, "volume_Å3_per_atom": 16.82, "magnetic_order": "antiferromagnetic", "kind_of_order_is_decided_in_this_method": true, "net_moment_μB_per_formula_unit": 0.0, "dimensions_of_bonding": 3, "is_polar": false, "nearest_neighbours_Å": {"V–As": 2.61, "Zr–As": 2.75}, "neighbours": {"Zr": "5 As (4 at 2.75 and 1 at 2.82 Å), 4 V at 3.11 Å and 8 Zr (4 at 3.43 and 4 at 3.77 Å)", "V": "4 As at 2.61 Å, 4 V at 2.67 Å and 4 Zr at 3.11 Å", "As": "4 V at 2.61 Å and 5 Zr (4 at 2.75 and 1 at 2.82 Å)"}, "lowest_mixture_of_other_formulas": [{"formula": "Zr3As2", "space_group": "Pnma", "share_of_atoms": 0.556, "formation_energy_eV_per_atom": -1.201, "structure_is_from": "the Materials Project"}, {"formula": "V3As", "space_group": "Pm-3n", "share_of_atoms": 0.444, "formation_energy_eV_per_atom": -0.527, "structure_is_from": "the Materials Project"}], "energy_above_that_mixture_meV_per_atom": -78}, "structure": {"cell": {"a": 3.769, "c": 14.209}, "sites": [["Zr", "4e", 0, 0, 0.1742], ["V", "4c", 0, 0.5, 0], ["As", "4e", 0, 0, 0.3729]], "relaxed_in": "r²SCAN", "before_relaxation": {"source": "a calculated one, made by putting other elements into a structure from the Materials Project or the Crystallography Open Database and relaxing it with the learned potential PET-OMat", "space_group": "I4/mmm", "cell": {"a": 3.747, "c": 14.307}, "sites": [["Zr", "4e", 0, 0, 0.1742], ["V", "4c", 0, 0.5, 0], ["As", "4e", 0, 0, 0.3731]]}}, "notes_on_the_results": {"notes": ["Through its 5 As, Zr shares edges with 8 Zr and 4 V, and corners with 4 Zr (Zr–As–Zr 152°) and 12 V. Through its 4 As, V shares edges with 4 Zr and 6 V, and corners with 12 Zr.", "Another structure of this formula, one built by analogy with a form of ZrVP, in space group Pnma, lies 6 meV per atom above the crystal.", "The relaxed crystal is itself among the listed phases, one from our own calculations.", "Only some starts reach its moments, and DFT often gives such a metal moments that the real one lacks, so this one's may not be real."]}, "run_times": {"relaxation_and_ground_state": ["r²SCAN single point, 11 runs: from 8 s (6 atoms, 512 k-points, light settings) to 28 s (12 atoms, 256 k-points, spin-polarised, light settings) on 4 vCPUs (AMD EPYC), summing to 2.7 min.", "r²SCAN single point, 4 runs (spin-polarised): from 14 s (24 atoms, 128 k-points, light settings) to 17 s (12 atoms, 256 k-points, light settings) on 16 vCPUs (AMD EPYC), summing to 62 s.", "r²SCAN relaxation, 2 runs (6 atoms, 400 k-points, 6 steps): 15 s each on 4 vCPUs (AMD EPYC).", "r²SCAN relaxation (6 atoms, 400 k-points, spin-polarised, 5 steps): 16 s on 16 vCPUs (AMD EPYC).", "r²SCAN single point (12 atoms, 288 k-points, spin-polarised, light settings): 60 s on 16 vCPUs (AMD EPYC).", "r²SCAN single point with band energies (6 atoms, 1,125 k-points, bands at 327 k-points, spin-polarised): 20 s on 16 vCPUs (AMD EPYC).", "Together these used 55 vCPU-minutes."]}}